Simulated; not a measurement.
{"formula": "Ca3AlN3", "space_group": "P2_1/c", "property": "point defect", "of": {"defect": "C on N's site", "site": ["N", "4e", 0.2585, 0.6242, 0.5288]}, "method": {"name": "r²SCAN supercell at one k-point, searched from several starting structures in PBEsol, corrected for its size, and set against HSE06's band edges", "program": "VASP 6.6.1, with our DFT code for the band edges and the permittivity, and pydefect 0.10.1 for the correction", "known_error": "Twenty-four acceptors' levels were 0.26 eV from measured ones on average, and mostly too deep; formation energies were 0.5 eV off for Schottky and Frenkel pairs, nearly all in halides, and a like calculation of neutral oxygen vacancies was 0.8 eV off."}, "notes": ["N₂ is taken as no richer than at 1000 K and 1 bar, and all else is at 0 K.", "Each charge's spin was chosen at a k-point that splits degenerate levels, and in PBEsol unless another came close there, so a higher one may be the true one. Only the nearest neighbours are listed, so longer bonds may be left out. HSE06 often makes so wide a gap too narrow, by a few tenths of an eV or, in the widest, by over 2 eV, so levels may lie further from one edge or both than is given, and one just inside the true gap may be missed. The edges' error also passes into the formation energies of charged states, and of those with a shallow or localised carrier.", "The remaining notes are on the crystal's structure and ground state.", "The gap in r²SCAN is typically 20 to 30% too narrow, by our tests."], "values": {"host_band_gap_eV": 3.64, "stable_charges": [1, 0, -1], "transition_levels": [{"charges": "+1/0", "above_valence_band_eV": 0.92, "below_conduction_band_eV": 2.72}, {"charges": "0/-1", "above_valence_band_eV": 1.71, "below_conduction_band_eV": 1.93}], "formation_energy_with_fermi_level_at_valence_band_top_eV": {"+1": 1.66, "0": 2.58, "-1": 4.29}, "formation_energy_with_fermi_level_in_mid_gap_eV": 2.47, "growth_for_these_energies": {"favours_the_defect": "most", "chemical_potentials_from_elements_at_0_K_eV": {"C": -0.35, "N": -1.68}, "in_equilibrium_with": ["solid Ca₃Al₂N₄ from the Materials Project", "solid Ca₂N from the Materials Project", "solid Ca₄(CN₂)N₂ from the Materials Project"]}, "unpaired_electrons": {"+1": 2, "0": 1, "-1": 0}, "capture_of_a_carrier": {"charge_before": 0, "captures": "electron", "zero_phonon_line_eV": 1.93, "relaxation_energy_eV": 0.56, "mean_phonon_energy_meV": 58, "huang_rhys_factor": 9.7, "classical_barrier_to_nonradiative_capture_eV": 0.85, "emission_peak_if_radiative_eV": 1.37, "emission_width_at_300_K_eV": 0.47}}, "structure": {"cell": {"a": 6.854, "b": 6.099, "c": 9.761, "beta": 93.83}, "sites": [["Ca", "4e", 0.076, 0.1419, 0.1495], ["Ca", "4e", 0.3529, 0.7175, 0.8047], ["Ca", "4e", 0.3729, 0.2069, 0.9238], ["Al", "4e", 0.1601, 0.5904, 0.0601], ["N", "4e", 0.1033, 0.0389, 0.3823], ["N", "4e", 0.2585, 0.6242, 0.5288], ["N", "4e", 0.3397, 0.0685, 0.6762]], "relaxed_in": "r²SCAN", "starting_structure": "a calculated one from the Materials Project"}, "ground_state": {"method": "r²SCAN", "program": "our DFT code", "energy_above_hull_meV_per_atom": 0, "magnetic_order": "none"}, "notes_on_the_results": {"notes": ["Charges from +1 to −1 were calculated, in a supercell of 112 atoms whose images lie 12.2 Å apart. There, at one mean-value k-point, away from Γ, VASP relaxed eleven defect structures with PBEsol, and then, with r²SCAN, the best at each charge that the defect held. A relaxation stops, often at its first step in the second functional, once it is predicted to gain under 4 meV more in the first or 8 meV in the second, and that gain is counted. One that runs out of steps may have up to 50 meV left. The size correction (after Kumagai and Oba) uses a static permittivity of 15 to 22 by axis. Of three sites it is on the one that is lowest at a charge of −1, by 0.02 and 0.07 eV in PBEsol. Its other charges were started only there, and on another site its levels may differ.", "Aligned by the mean electrostatic potential, HSE06's valence-band top lies 0.52 eV below r²SCAN's, and its conduction-band bottom 0.01 eV above r²SCAN's, whose gap is 3.10 eV with the supercell's settings. Unless it is said below, a deep level stays put while those edges move, so its depth changes by that edge's shift.", "At a charge of −1, it has 1 Al at 1.97 Å and 6 Ca at 2.42 to 2.77 Å, where N had 1 Al at 1.90 Å and 6 Ca at 2.40 to 2.79 Å. At a charge of 0, with one unpaired electron and 63% of the atoms' spin on one C, it has 1 Al at 2.01 Å and 6 Ca at 2.43 to 2.86 Å, where N had 1 Al at 1.90 Å and 6 Ca at 2.40 to 2.79 Å. At a charge of +1, with two unpaired electrons and 60% of the atoms' spin on one C, it has 1 Al at 2.02 Å and 6 Ca at 2.53 to 2.89 Å, where N had 1 Al at 1.90 Å and 6 Ca at 2.40 to 2.79 Å.", "At a charge of 0 the defect can capture an electron from the conduction-band bottom, which frees 1.93 eV. The atoms then move, by 1.4 amu^½ Å in mass-weighted distance, and give 0.56 eV to phonons, so the emission peaks at 1.37 eV. Of that relaxation, 0.21 eV is the correction for the cell's size, mostly for the ions' polarisation beyond it. The motion and its forces are only those within the cell. By the forces that set off that motion, the phonons' mean energy is 58 meV, and so the Huang–Rhys factor is 9.7. That makes the band 0.42 eV wide at half its height in the cold, and 0.47 eV at 300 K. The two states' parabolas cross 0.85 eV up, which is the classical barrier to capture without light. Any error in HSE06's gap passes into these energies. Stiff modes rule the phonons' mean energy, so the Huang–Rhys factor is a lower bound. In our tests in GaN, this method's emission peaks were 0.15 to 0.9 eV too low."]}, "run_times": {"this_property": ["Our DFT code, r²SCAN single point (28 atoms, 24 k-points): 16 s on 4 vCPUs (AMD EPYC).", "Our DFT code, HSE06 single point with band energies (28 atoms, 18 k-points, bands at 6 k-points): 2.1 min on 16 vCPUs (AMD EPYC).", "Our DFT code, r²SCAN single point with band energies (28 atoms, 48 k-points, bands at 4 k-points): 11 s on 16 vCPUs (AMD EPYC).", "Our DFT code, r²SCAN DFPT Γ-point phonons, permittivity and Born charges with their ground state (28 atoms, 24 k-points, further k-points of its own for the field's response): 81 s on 16 vCPUs (AMD EPYC).", "pydefect, finite-size charge corrections, 13 runs: 2 to 4 s each on 4 vCPUs, summing to 36 s.", "Its runs, timed or not, include those on the perfect crystal, and any on an element, but not those behind its hull of competing phases."]}}